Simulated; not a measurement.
{"formula": "Yb2AlSi2", "space_group": "P4/mbm", "property": "plasma frequency and Fermi velocity", "method": {"name": "r²SCAN", "program": "The DFT code and BoltzTraP2 26.3.1", "known_error": "In our tests on 28 metals, its plasma frequencies missed the measured ones by 13% in the median and were mostly too high, most of all in the magnets Fe and FeSn, at 1.7 and 2.6 times the measured."}, "notes": ["BoltzTraP2 interpolated the bands from 676 irreducible k-points. The sums over the Fermi surface are at 300 K, without spin–orbit coupling. The plasma frequency is Drude's, unscreened. All electrons are taken to have one mean free path λ, which isn't calculated. Correlations that make electrons heavier are left out.", "The remaining notes are on the crystal's structure and ground state.", "r²SCAN binds trivalent Yb too weakly, by about 0.6 eV for each Yb atom beyond its usual error, and divalent YbCl₂ by 0.4, in our tests against measurement. It also puts Yb's filled 4f levels too high, which narrows the gap of a compound of divalent Yb or closes it."], "caution": "The crystal's structure or ground state is in some doubt; see the notes after the results.", "structure": {"cell": {"a": 6.786, "c": 4.332}, "sites": [["Yb", "4g", 0.1756, 0.6756, 0], ["Al", "2b", 0, 0, 0.5], ["Si", "4h", 0.3766, 0.8766, 0.5]], "relaxed_in": "r²SCAN", "starting_structure": "a measured one from the Crystallography Open Database"}, "values": {"plasma_frequency_eV": 2.66, "rms_fermi_velocity_1e5_m_per_s": 2.47, "resistivity_times_mean_free_path_1e-16_ohm_m2": 18.8, "lowest_plasma_frequency_eV": 2.62, "highest_plasma_frequency_eV": 2.68, "resistivity_times_mean_free_path_along_best_axis_1e-16_ohm_m2": 18.1, "resistivity_times_mean_free_path_along_worst_axis_1e-16_ohm_m2": 19.1}, "ground_state": {"method": "r²SCAN", "program": "dft", "energy_above_hull_meV_per_atom": 0, "magnetic_order": "none"}, "notes_on_the_results": {"notes": ["The plasma frequency is 2.68 eV in the ab plane and 2.62 along c, with a root mean square of 2.66. On their own k-mesh, these sums have 0.89 states per eV and atom at the Fermi level.", "The resistivity times λ is 19.1 × 10⁻¹⁶ Ω m² in the ab plane and 18.1 along c, with a harmonic mean of 18.8.", "The remaining notes are on the crystal's structure and ground state.", "Learned potentials relaxed some other structures of this formula and put them higher, and DFT didn't calculate them, so one may still be lower.", "Spin–orbit coupling takes the ground state's density of states at the Fermi level from 0.92 to 2.98 per eV per atom. So large a change may come from a sharp peak, and is then unreliable."]}, "run_times": {"this_property": ["r²SCAN single point with band energies (10 atoms, 216 k-points, bands at 48 k-points): 36 s on 4 vCPUs (Intel Xeon).", "r²SCAN single point with band energies, 6 runs (10 atoms, 216 k-points): from 12 s (bands at 110 k-points) to 30 s (bands at 676 k-points) on 16 vCPUs (AMD EPYC), summing to 1.9 min.", "BoltzTraP2, band interpolation and Boltzmann transport, 4 runs (10 atoms): from 13 s (30 bands, 48 irreducible k-points) to 22 s (31 bands, 676 irreducible k-points) on 4 vCPUs (AMD EPYC), summing to 67 s.", "Together these used 38 vCPU-minutes."]}}